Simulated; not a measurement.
{"step": "IrF6* + B* → IrF5* + BF*", "covered_by": "B*, 22 in the cell, or 21.3 a nm²", "face": "Ir(111)", "about": "Part of a network of reactions for the thermal atomic layer deposition of Ir on itself. The slab was cut from the crystal at rev-vdW-DF2's lattice (a = 3.859 Å), and is 11.1 Å thick, with its lowest 67% of atoms held. In rev-vdW-DF2's tests of this slab with Cl, CO and an adatom, a finer k-mesh than the energies' moved an energy of adsorption by up to 0.02 eV (1.0%), a wider cell (where the site was the same) by 0.05 eV (2.3%), and more held layers by 0.06 eV (2.9%), where the percentages are of those energies' mean size.", "method": "Plane-wave PAW DFT in our DFT code. rev-vdW-DF2 made the structures and vibrations, from starts that learned potentials proposed, and r²SCAN+rVV10, optB88-vdW and RPBE are single points on those structures. optB88-vdW is close kin to rev-vdW-DF2, so their agreement shows little. RPBE has no dispersion, so it binds large fragments too weakly, to the slab and to each other. A star marks what is adsorbed. Energies are electronic, with no zero-point energy unless they say so. PET-MAD ran with D3 dispersion. The slab is Ir96, with its lowest 64 atoms held, in a cell of 1.03 nm² by 30 Å, with a dipole correction. Its k-mesh is 2×2 shifted for structures and 3×3 shifted for energies, which are extrapolated from a Gaussian smearing of 0.2 eV. Each energy had a search for lower electronic states. rev-vdW-DF2's also tested for a magnet, and the other methods have spin only where it found one. In a bond or a structure the slab's atoms are marked (s) and the layer's (l), and z is from the slab's highest atom under the layer alone. Atoms count as bonded within 1.22 times the sum of their covalent radii plus 0.1 Å, and hollows of different stacking aren't told apart. Wavenumbers are with the slab held still, so by the reduced mass the stretch of a bond to one of its atoms is too low, by up to about half where that atom is much the lighter. The layer is held still too, so the stretch of a heavy atom's bond to one of its light atoms can be several times too low. The layer serves as the surface. Its atoms stay near their places in the lowest arrangement found in which all touch the slab, and none of the slab's moves by over about 1.8 Å. Each energy is taken against that layer alone. Whatever the equation names is added to the whole layer. Whether such a layer would form, or last at a process's temperature, isn't tested here. Each reactant and product is at its lowest found, in a cell of its own with the whole layer. But IrF6* was sought by landing the free molecule, so a lower form may lie behind a barrier. A path may pass through such a form, and the values still count from the given one.", "the_layer_alone_in_rev-vdW-DF2": {"copies_by_their_bonds": {"B to 3 Ir": 10, "B to 2 Ir": 6, "B to 1 Ir": 5, "B to 7 Ir": 1}, "contacts_of_bonding_length_between_copies": {"B–B": 33}, "copies_under_a_slab_atom": 1, "it_rebuilds_the_face": "It moves atoms of the slab by up to about 1.4 Å."}, "search": "The learned potential PET-MAD began 36 scans and 80 guesses with the bonds half made, and refined the lowest. DFT tried 3 of its lowest paths, and a lower one may exist. Moves between sites are taken to be faster than the step.", "known_errors": ["Against 15 barriers of small molecules on Ru, Rh, Ir and NiAl, derived from measurements (three are those of functionals that match molecular beams, one of them RPBE), the mean absolute error was 0.41 eV (46% of the mean size) in rev-vdW-DF2, 0.50 (55%) in r²SCAN+rVV10, 0.35 (39%) in optB88-vdW and 0.16 (18%) in RPBE. On average rev-vdW-DF2 put the 7 from the gas 0.56 eV (77%) too low, the 5 splittings on the surface 0.29 eV (31%) too low and the 3 recombinations 0.28 eV (22%) too high. In rev-vdW-DF2, 29 differences between them of over 0.2 eV (0.87 on average) were 58% off, and 86% had the right sign. So rev-vdW-DF2 missed our pass mark (0.2 eV and 25%, with differences under 50% off and 85% right in sign). RPBE met it. Trends between faces are barely tested. No measured case had a halogen, a precursor or a large ligand, or was on Mo or a silicide.", "In all 26 whole reactions that were checked against tabulated enthalpies (of metal halides, carbonyls and RuO₄), all four methods put the way from the gaseous precursor to the film too far uphill, by a mean 1.6 to 1.9 eV a molecule (47% to 57% of the mean size). Their spread doesn't show this error, and how it's shared among the steps is unknown.", "That check is of clean faces. Among spectators only two values were checked, water's binding among O on Ru and CO's barrier to burning among O on Rh (with 0.44 of a layer, against the measured 0.5), and the mean absolute error was 0.18 eV (20% of the mean size) in rev-vdW-DF2, 0.33 (37%) in r²SCAN+rVV10, 0.18 (21%) in optB88-vdW and 0.27 (30%) in RPBE. These are too few for a pass.", "A lower arrangement may exist. A fragment that is no step's reactant has seldom had such a start.", "Of 161 random states and tops on covered faces, a search twice as long from another seed found one lower by over 0.1 eV for 29 (18%), by 1.12 eV at most, and only a higher one for 25. It found one for 1 of the 2 that had none.", "In 14 random cases with no spin in the narrower cells, VASP's r²SCAN+rVV10 gave the saddles' heights over their two ends within 0.008 eV of this program's on average (1.0% of their mean size), and 0.04 eV at worst."], "outcome": "On the lowest proposed path DFT couldn't converge this step's saddle, so the barrier is only an estimate, which may be too high or too low. The top is no stationary point: DFT relaxed it with its reacting coordinates held where PET-MAD's path was highest, and with springs on any other bond within the adsorbate that was about to part. ", "top_above_the_reactants_eV": {"clean": {"rev-vdW-DF2": 0.41, "r²SCAN+rVV10": 0.55, "optB88-vdW": 0.4, "RPBE": 0.29}}, "in_rev-vdW-DF2": {"apart": {"IrF6*": "Ir to 1 B; F to 1 B (×3)", "B*": "B to 4 B and 1 Ir"}, "at_the_top": {"bonds_to_the_slab_Å": {"Ir1–B(l)": [2.08, 2.22], "F2–B(l)": [1.38], "F4–B(l)": [1.41], "F6–B(l)": [1.43], "B8–B(l)": [1.66], "B8–Ir(s)": [2.13, 2.15, 2.55]}, "own_bonds_Å": {"Ir1–F2": 2.2, "Ir1–F3": 1.92, "Ir1–F4": 2.25, "Ir1–F5": 1.94, "Ir1–F7": 1.91, "F6–B8": 1.79}, "bader_charge_e": -2.16, "bader_charges_e": {"Ir1": 1.38, "F2": -0.8, "F3": -0.52, "F4": -0.79, "F5": -0.56, "F6": -0.83, "F7": -0.52, "B8": 0.48}, "work_function_eV": {"the_layer_alone": 5.32, "with_it": 6.62}, "wavenumbers_cm-1": "177i 73 84 126 139 156 158 190 214 229 235 256 275 294 327 332 469 555 584 593 602 615 640 734", "structure_Å": "Ir1 0.00 0.00 2.44; F2 1.31 -1.58 1.64; F3 1.65 0.27 3.39; F4 -2.00 -0.77 1.78; F5 -0.36 -1.44 3.68; F6 0.01 3.03 2.08; F7 -1.18 1.15 3.41; B8 -1.03 3.00 0.61; B(l) 0.09 0.69 0.48; B(l) 0.82 1.92 1.69; B(l) 1.33 -1.58 0.25; B(l) -2.51 -0.09 0.65; Ir(s) -2.74 2.42 -1.18; Ir(s) 0.07 2.38 -1.13; Ir(s) -1.26 4.70 -0.65; B(l) -1.86 1.57 0.57"}}, "notes": ["The equation's B* is a further atom on the whole layer, which is often bound more weakly than the layer's own, and its coverage isn't the layer's. Handing the same piece to the layer's own atoms is another step, the plain splitting.", "IrF6* is taken as it lands from the gas, with no full bond from its Ir to the slab. A form with one may be much lower, and may be the one in which it lands on another face.", "The two faces' tops are bound in unlike ways, so their difference includes a change of path."], "doubts": ["Some of these results are doubtful; see the notes after them."], "notes_on_the_results": {"doubts": ["IrF6* moves an atom of the slab or the layer by 1.15 Å, so it doesn't simply lie on the face as that was cut.", "In rev-vdW-DF2 2 of 4 starts of IrF6* didn't stay as they were. The lowest of those became IrF4* + 2 F*, 0.07 eV above the given state, which may be short-lived.", "The top moves an atom of the slab or the layer by 1.07 Å, so it doesn't simply lie on the face as that was cut.", "On the clean face, past the top the new bond has formed, but the products are still joined. DFT didn't follow the rest of the way, so the barrier may be too low."]}, "run_times": ["a search for a fragment's layers with the learned potential PET-MAD (120 atoms): 2,383 s on 16 vCPUs (AMD EPYC).", "anneals by molecular dynamics, and relaxations with a learned potential, and not DFT (118 atoms): 111 s on one shared H100.", "relaxations with a learned potential, and not DFT (118 atoms): 3 s on one shared H100.", "rev-vdW-DF2 relaxation of a slab in our DFT code, 5 runs (118 atoms): 94 to 403 s each on 16 vCPUs (AMD EPYC).", "rev-vdW-DF2 single point on a slab in our DFT code, with a search for lower electronic states, 4 runs (118 to 126 atoms): 68 to 740 s each on 16 vCPUs (AMD EPYC).", "a search for a fragment's poses with the learned potential PET-MAD (125 atoms): 2,102 s on 16 vCPUs (AMD EPYC).", "a search for a step's saddles with the learned potential PET-MAD (126 atoms): 7,025 s on 16 vCPUs (AMD EPYC).", "rev-vdW-DF2 search for a saddle and its ends in our DFT code, with the learned potential PET-MAD choosing the steps (126 atoms): 15,513 s on 16 vCPUs (Intel Xeon).", "r²SCAN+rVV10 single point on a slab in our DFT code, with a search for lower electronic states, 2 runs (118 to 126 atoms): 299 to 435 s each on 16 vCPUs (AMD EPYC).", "optB88-vdW single point on a slab in our DFT code, with a search for lower electronic states, 2 runs (118 to 126 atoms): 145 to 178 s each on 16 vCPUs (Intel Xeon).", "RPBE single point on a slab in our DFT code, with a search for lower electronic states, 2 runs (118 to 126 atoms): 83 to 141 s each on 16 vCPUs (AMD EPYC, Intel Xeon).", "rev-vdW-DF2 force constants of an adsorbate by finite differences in our DFT code, 2 runs (126 atoms): 542 to 626 s each on 16 vCPUs (AMD EPYC)."]}